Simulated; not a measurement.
{"formula": "BAsO3", "space_group": "P2_1/c", "property": "lattice thermal conductivity", "of": {"temperature_K": 600}, "method": {"name": "the phonons' Boltzmann equation with three-phonon, four-phonon and isotope scattering, and wave-like tunnelling between branches, on forces from r²SCAN+rVV10", "program": "The DFT code, phono3py 4.13 and FourPhonon 1.3, with our own scripts for the force constants", "known_error": "Our test against measurement left out runs that failed such a check."}, "notes": ["The crystal is taken as perfectly ordered, and any mixing of its elements on one kind of site, as in a solid solution, would usually lower the conductivity, and greatly if their masses differ widely.", "An element's sites are numbered in the order in which the structure lists them.", "Wavevectors q are in the reciprocal axes of the conventional cell.", "The remaining notes are on the crystal's structure and ground state.", "The gap in r²SCAN+rVV10 is typically 20 to 30% too narrow, by our tests."], "caution": "Some of these results are doubtful; see the notes after them.", "structure": {"cell": {"a": 6.453, "b": 4.891, "c": 8.257, "beta": 106.56}, "sites": [["B", "4e", 0.2085, 0.2431, 0.1276], ["As", "4e", 0.234, 0.6528, 0.3826], ["O", "4e", 0.0536, 0.0861, 0.1684], ["O", "4e", 0.2723, 0.4954, 0.1972], ["O", "4e", 0.31, 0.151, 0.0133]], "relaxed_in": "r²SCAN+rVV10", "starting_structure": "a calculated one from the Open Quantum Materials Database"}, "values": {"conductivity_W_per_m_K": null}, "ground_state": {"method": "r²SCAN+rVV10", "program": "dft", "energy_above_hull_meV_per_atom": 44, "magnetic_order": "none"}, "notes_on_the_results": {"notes": ["The conductivity isn't settled, since much of the heat would pass by tunnelling between modes, which this method overestimates in a crystal of weakly bound layers, chains or molecules.", "The solution itself came to 1.20 W/(m K), as a mean over directions. That and the figures below may be far off, and count as no values. The force constants were fitted to the forces in 70 randomly displaced supercells, with Born charges found by perturbation theory with r²SCAN.", "By direction, the solution came to 1.09 W/(m K) along a, 1.17 along b and 1.47 along c, and its principal values are 0.91, 1.17 and 1.52. The lowest lies 16° from the normal to b and c. The lowest isn't settled, since much of it is tunnelling between modes, which this method overestimates across weakly bound layers or chains.", "The heat capacity is 2.80 MJ/(m³ K). In displacements as large as classical thermal motion's, the cubic forces are 19% of the harmonic ones. The strongest bonds set that figure, which says little of a loosely held atom. Over all the modes, most of which carry little heat, the phonons' widths are on average 5.7% of their frequencies, and would be 3.4% without four-phonon scattering. Four-phonon collisions make 30% of the scattering of those that carry the heat.", "Half of the heat is carried by phonons below 48 cm⁻¹, and nine tenths below 457, in a spectrum that reaches 1407 and whose widest gap runs from 757 to 992. Half is carried by free paths of over 5.8 nm, in modes that hold 0.84% of the heat capacity. Half is carried by phonons that are faster than 2.1 km/s, and half by those that live longer than 2.6 ps. These medians follow whichever modes still carry the heat, so more scattering can raise them.", "By frequency, in steps of 100 cm⁻¹ from zero, the shares of the heat are 74, 8, 5, 3, 2 and 5%, with 4% above 600. By branch, counted from the lowest at each wavevector, the first 6 carry 24, 23, 22, 3, 1 and 1%, and the other 54 together 26%.", "These are the 8 modes with the largest shares of the heat on this mesh of 315 wavevectors, each with its number of equivalent wavevectors, its frequency, speed and lifetime, and their joint share: branch 3 at q = (0, 1/9, 0), ×2, 28 cm⁻¹, 3.6 km/s, 9.2 ps, 3.0%; branch 2 at q = (1/7, 0, 0), ×2, 19 cm⁻¹, 2.4 km/s, 19 ps, 2.5%; branch 3 at q = (1/7, 1/9, 0), ×4, 34 cm⁻¹, 3.1 km/s, 5.9 ps, 2.5%; branch 1 at q = (1/7, 1/9, 0), ×4, 27 cm⁻¹, 3.0 km/s, 5.8 ps, 2.3%; branch 2 at q = (0, 1/9, 0), ×2, 26 cm⁻¹, 3.3 km/s, 7.5 ps, 2.1%; branch 3 at q = (1/7, 0, −1/5), ×2, 42 cm⁻¹, 3.8 km/s, 5.4 ps, 2.0%; branch 2 at q = (1/7, 1/9, −1/5), ×4, 34 cm⁻¹, 2.7 km/s, 6.2 ps, 2.0%; branch 2 at q = (0, 1/9, 1/5), ×4, 26 cm⁻¹, 2.7 km/s, 6.4 ps, 2.0%. The modes nearest Γ also stand for the longer waves that the mesh misses, so their shares, and those of the lowest frequencies, depend on the mesh. The four-phonon rates are sampled at random, so the lifetime and share of a mode that is scattered mostly that way can be far off.", "It would be 34% higher without four-phonon scattering, 1% higher with one isotope of each element, and the same by relaxation times, which treat every collision as resisting the flow. Tunnelling between modes gives 37% of it, or 0.45 W/(m K), which is left out of the shares of the heat above. Our own correction for the longest sound waves, which phono3py's mesh samples poorly, gives 9% of the conductivity. In grains of 100 nm, whose walls scatter every phonon, it is 1.12 W/(m K), or 93% as much. That includes 0.45 W/(m K) of tunnelling, which was calculated again with the walls' scattering added to the modes' widths. Of the heat in those grains, tunnelling aside, half is carried below 51 cm⁻¹ and nine tenths below 482, and the lowest three branches carry 65%. Tunnelling isn't calculated again for the mean values without four-phonon scattering and with one isotope of each element, but is held at 0.45 W/(m K).", "By the fitted force constants, the lowest optical mode at Γ is 81 cm⁻¹, with 53% of its kinetic energy on As and 44% on O (18% on O3 and 16% on O2); and the lowest mode of the waves that double the cell, at q = (1/2, 0, 0), is 35 cm⁻¹, moving the atoms mostly along b, with 55% of its kinetic energy on As and 37% on O (15% on O1 and 11% on O2). Under 40 cm⁻¹ the fit can be off by tens of cm⁻¹, and can hide a weak instability. A mode can be low because its atoms are heavy, so these shares needn't show which atom is held most loosely.", "At 600 K its phonons are strongly damped. Heat then also shifts their frequencies, which is left out, and can change the value by a third or more.", "A separate calculation of its harmonic spectrum, by frozen waves, found no imaginary mode at its own wavevectors."]}, "run_times": {"this_property": ["Drawing of randomly displaced supercells: 2 s on 4 vCPUs (AMD EPYC).", "r²SCAN+rVV10 single point, 72 runs: from 6 s (60 atoms, 4 k-points) to 26 s (100 atoms, 2×2×2 k-mesh) on 16 vCPUs (AMD EPYC), summing to 12 min.", "r²SCAN+rVV10 single point, 2 runs (60 atoms, 3 k-points): 14 to 15 s each on 4 vCPUs (AMD EPYC).", "r²SCAN DFPT permittivity and Born charges with their ground state (20 atoms, 36 k-points, further k-points of its own for the field's response): 13 s on 16 vCPUs (AMD EPYC).", "phono3py and FourPhonon, phonon Boltzmann transport with three-phonon scattering and randomly sampled four-phonon processes, after a fit of force constants to given forces (20 atoms, 315 three-phonon q-points): 6.0 min on 16 vCPUs (AMD EPYC).", "Together these used 4.9 vCPU-hours."]}}